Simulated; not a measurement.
{"formula": "TiCr2", "space_group": "P6_3/mmc", "property": "relaxed structure and ground state", "method": {"name": "HSEsol", "program": "dft", "in_general": "The crystal is relaxed with density functional theory in a plane-wave PAW code, using HSEsol, a hybrid of PBEsol with a quarter of exact exchange at short range, with spin. DFT starts from a learned potential's guess (PET-MAD or PET-OMat) where that lies near the starting structure, and from the starting structure too where the guess goes far. A few collinear magnetic orders are tried wherever a moment survives, and the relaxation keeps the starting symmetry unless such an order lowers it. All this is at 0 K, for perfectly ordered crystals, without zero-point energy, spin–orbit coupling, a Hubbard U or long-range dispersion forces. Here r²SCAN relaxes each crystal first and searches its magnetic orders. HSEsol then relaxes it again on a coarser k-mesh, and its energy is corrected to the usual mesh by the change that r²SCAN shows between the two. In HSE06, where we tested it, that leaves an error of about 2 meV per atom in an insulator, and up to 20 in a metal. Where both functionals give a crystal no moments and a gap of over 0.15 eV, and r²SCAN shows that the coarser mesh displaces its structure, that is corrected in the same way.", "caveats": ["In a magnetic alloy or element, HSEsol has several states of the d orbitals, and one of lower symmetry may lie below this one. In our tests in HSE06 one did in four of eight such metals, by 0.04 to 0.21 eV per atom.", "HSEsol keeps HSE06's screening length, which HSE06's authors chose partly by its agreement with 13 solids' measured band gaps."]}, "notes": ["In a magnetic alloy or element, HSEsol has several states of the d orbitals, and one of lower symmetry may lie below this one. In our tests in HSE06 one did in four of eight such metals, by 0.04 to 0.21 eV per atom.", "HSEsol began from r²SCAN's result, and ran on a coarser k-mesh. Its energy is corrected to the usual mesh by the change that r²SCAN shows between the two, which in a metal leaves it uncertain by 5 to 20 meV per atom."], "values": {"volume_Å3_per_atom": 13.0, "density_g_per_cm3": 6.47, "formation_energy_eV_per_atom": 0.508, "band_gap_eV": 0.0, "magnetic_order": "ferrimagnetic", "net_spin_moment_μB_per_formula_unit": 0.17, "largest_atomic_spin_moment_μB": 1.56}, "structure": {"cell": {"a": 4.846, "c": 7.668}, "sites": [["Ti", "4f", "1/3", "2/3", 0.0602], ["Cr", "2a", 0, 0, 0], ["Cr", "6h", 0.8303, 0.6606, 0.25]], "relaxed_in": "HSEsol", "starting_structure": "a measured one from the Crystallography Open Database", "before_relaxation": {"space_group": "P6_3/mmc", "cell": {"a": 4.932, "c": 8.005}, "sites": [["Ti", "4f", "1/3", "2/3", 0.0625], ["Cr", "2a", 0, 0, 0], ["Cr", "6h", 0.833, 0.666, 0.25]]}}, "measured": ["Measured at an unlisted temperature: a = 4.932 Å and c = 8.005 Å (Dopovidi Akademii Nauk Ukrains'koi RSR, Seriya A: Fiziko-Tekhnichni ta Matematichni Nauki, page 837, 1970; COD 1525361). The relaxed volume is 7.5% smaller. In the measured cell, the relaxed fractional coordinates put every atom within 0.03 Å of its measured place."], "notes_on_the_results": {"notes": ["Relaxed TiCr₂: space group P6_3/mmc, 12 atoms in the primitive cell, 13.00 Å³ per atom, 6.47 g/cm³", "Neighbours: Ti has 12 Cr (3 at 2.75, 6 at 2.83 and 3 at 2.84 Å) and 4 Ti (1 at 2.91 and 3 at 2.95 Å). Cr1 has 6 Cr at 2.39 Å and 6 Ti at 2.84 Å [icosahedron]. Cr2 has 6 Cr (2 at 2.38, 2 at 2.39 and 2 at 2.47 Å) and 6 Ti (2 at 2.75 and 4 at 2.83 Å) [icosahedron].", "Formation energy: 0.508 eV per atom, from ω-Ti (space group P6/mmm, ferrimagnetic in the lowest state that our search found in HSEsol, unlike the real metal; HSEsol puts this form 27 meV per atom lower than hcp Ti) and antiferromagnetic bcc Cr (space group Im-3m).", "Magnetism: ferrimagnetic, with a net moment of 0.17 μB per formula unit (μ₀M = 0.051 T). Spins are opposed in all of the Cr1–Cr2 pairs at 2.39 Å and in none of the Cr2–Cr2 pairs at 2.47 Å. The moments within atomic spheres, whose radii are about 0.4 of each atom's shortest bond and so grow with it, are Ti −0.27, Cr1 −1.56, Cr2 0.87 μB. r²SCAN gives smaller moments or none. These came from a start with parallel high spins in HSEsol, which ended 34 meV per atom below its run from r²SCAN's state, before any atom moved. Opposed spins of that size weren't tried, so they may lie lower.", "r²SCAN had relaxed the crystal to 13.25 Å³ per atom.", "Band gap (HSEsol): none, so it is a metal."]}, "run_times": {"this_calculation": ["r²SCAN single point, 15 runs (12 atoms): from 5 s (100 k-points) to 38 s (320 k-points, spin-polarised, light settings) on 4 vCPUs (AMD EPYC), summing to 4.2 min.", "r²SCAN single point, 16 runs (spin-polarised): from 9 s (12 atoms, 700 k-points) to 91 s (24 atoms, 160 k-points, light settings) on 16 vCPUs (AMD EPYC), summing to 7.9 min.", "r²SCAN relaxation, 7 runs (12 atoms): from 8 s (320 k-points, 5 steps) to 97 s (320 k-points, spin-polarised, 7 steps) on 16 vCPUs (AMD EPYC), summing to 4.2 min.", "r²SCAN single point, 3 runs (12 atoms, spin-polarised, light settings): from 3.8 min to 6.4 min (both of those: 245 k-points) on 4 vCPUs (AMD EPYC), summing to 14 min.", "r²SCAN single point (24 atoms, 120 k-points, spin-polarised, light settings): 3.0 min on 16 vCPUs (AMD EPYC).", "HSEsol single point, 3 runs (12 atoms, 100 k-points): from 74 s to 6.2 min (spin-polarised) on 16 vCPUs, summing to 11 min.", "HSEsol relaxation, 2 runs (12 atoms, 100 k-points): 5.0 min (6 steps) and 10 min (spin-polarised, 7 steps) on 16 vCPUs.", "Together these used 12 vCPU-hours."]}}